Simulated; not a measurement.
{"formula": "SiC", "space_group": "R3m", "property": "Pockels effect", "method": {"name": "r²SCAN perturbation theory for χ⁽²⁾, the Raman tensors, the Born charges and the vibrations at Γ, in a clamped cell at 0 K and at low optical frequency", "program": "The DFT code for χ⁽²⁾, the Raman tensors and the refractive indices for the vibrations, the Born charges and the clamped permittivity for the crystal's structure, with our own scripts for combining those by Veithen, Gonze and Ghosez's formula", "known_error": "In our tests on ten bulk crystals with gaps over 1.5 eV in r²SCAN, a main entry was typically 16% from the measured one and 0.6 to 1.3 times it, but three or four times off against films of AlN and GaN, and other entries were rougher."}, "notes": ["r is in Voigt's notation, with x along a and z along c. Symmetry gives the entries that aren't listed, and all change sign in the inverted crystal.", "Each largest value is over all polarisations of the light and directions of the field. The field's sense, which isn't given, is the one that makes r positive, and its parts' signs follow that.", "A field E changes the refractive index n by −n³rE/2.", "The remaining notes are on the crystal's structure and ground state.", "The gap in r²SCAN is typically 20 to 30% too narrow, by our tests."], "values": {"largest_r_pm_per_V": 0.31, "largest_n3r_pm_per_V": 5.3, "largest_n3r_over_the_permittivity_along_the_field_pm_per_V": 0.53, "of_the_largest_r": {"light_polarised": "at θ = 65° from z and φ = 30° from x", "field": "at θ = 53° from z and φ = 30° from x", "electrons_part_pm_per_V": 0.52, "ions_part_pm_per_V": -0.21, "clamped_permittivity_along_the_field": 9.94, "vibrations_that_give_most": [{"frequency_cm-1": 800, "part_pm_per_V": -0.16, "kinetic_energy": "70% on C and 30% on Si"}, {"frequency_cm-1": 790, "part_pm_per_V": -0.05, "kinetic_energy": "70% on C and 30% on Si"}]}, "of_the_largest_n3r": {"light_polarised": "along c", "field": "along c", "refractive_index": 2.599, "r_pm_per_V": 0.3, "electrons_part_pm_per_V": 0.96, "ions_part_pm_per_V": -0.66, "vibrations_that_give_most": [{"frequency_cm-1": 790, "part_pm_per_V": -0.66, "kinetic_energy": "70% on C and 30% on Si"}]}, "of_the_largest_n3r_over_the_permittivity": {"light_polarised": "at θ = 49° from z and φ = 30° from x", "field": "at θ = 84° from z and φ = 30° from x", "refractive_index": 2.578, "r_pm_per_V": 0.31, "electrons_part_pm_per_V": 0.54, "ions_part_pm_per_V": -0.23, "clamped_permittivity_along_the_field": 9.79, "vibrations_that_give_most": [{"frequency_cm-1": 800, "part_pm_per_V": -0.25, "kinetic_energy": "70% on C and 30% on Si"}]}, "r_pm_per_V": {"r33": -0.3, "r13": 0.3, "r51": 0.29, "r22": -0.02}, "electrons_parts_pm_per_V": {"r33": -0.96, "r13": 0.55, "r51": 0.53, "r22": -0.04}, "ions_parts_pm_per_V": {"r33": 0.66, "r13": -0.25, "r51": -0.24, "r22": 0.02}, "refractive_indices_for_light_polarised": {"across c": 2.562, "along c": 2.599}}, "measured": ["Measured on SiC (α-II, P63mc): refractive index 2.556 (at 2500 nm, in the basal plane).", "Measured on SiC (6H, P63mc): refractive index 2.68 (at 620 nm, along c, 293 K).", "Measured on SiC (α, P63mc): refractive index 2.654 (in the basal plane, 298 K).", "Measured on SiC (moissanite, hexagonal, P63mc): refractive index 2.69 (single crystal, at 589 nm, along c).", "Measured on SiC (phase not stated): refractive index 2.68 (at 496 nm, in the basal plane).", "Measured on SiC (P63mc): refractive index 2.7029 (at 601.6 nm, along c, 300 K, Cauchy fit to Powell's minimum-deviation data)."], "structure": {"cell": {"a": 3.079, "c": 143.503}, "sites": [["Si", "3a", 0, 0, 0], ["Si", "3a", 0, 0, 0.0351], ["Si", "3a", 0, 0, 0.0877], ["Si", "3a", 0, 0, 0.1404], ["Si", "3a", 0, 0, 0.193], ["Si", "3a", 0, 0, 0.2456], ["Si", "3a", 0, 0, 0.2983], ["Si", "3a", 0, 0, 0.3509], ["Si", "3a", 0, 0, 0.4035], ["Si", "3a", 0, 0, 0.4386], ["Si", "3a", 0, 0, 0.5088], ["Si", "3a", 0, 0, 0.5439], ["Si", "3a", 0, 0, 0.614], ["Si", "3a", 0, 0, 0.6491], ["Si", "3a", 0, 0, 0.7193], ["Si", "3a", 0, 0, 0.7895], ["Si", "3a", 0, 0, 0.8246], ["Si", "3a", 0, 0, 0.8947], ["Si", "3a", 0, 0, 0.9298], ["C", "3a", 0, 0, 0.0132], ["C", "3a", 0, 0, 0.0483], ["C", "3a", 0, 0, 0.1009], ["C", "3a", 0, 0, 0.1535], ["C", "3a", 0, 0, 0.2062], ["C", "3a", 0, 0, 0.2588], ["C", "3a", 0, 0, 0.3115], ["C", "3a", 0, 0, 0.3641], ["C", "3a", 0, 0, 0.4167], ["C", "3a", 0, 0, 0.4518], ["C", "3a", 0, 0, 0.5219], ["C", "3a", 0, 0, 0.557], ["C", "3a", 0, 0, 0.6272], ["C", "3a", 0, 0, 0.6623], ["C", "3a", 0, 0, 0.7325], ["C", "3a", 0, 0, 0.8026], ["C", "3a", 0, 0, 0.8377], ["C", "3a", 0, 0, 0.9079], ["C", "3a", 0, 0, 0.943]], "relaxed_in": "r²SCAN", "starting_structure": "a calculated one from the Materials Project"}, "ground_state": {"method": "r²SCAN", "program": "dft", "energy_above_hull_meV_per_atom": 0, "magnetic_order": "none"}, "notes_on_the_results": {"notes": ["The electrons' response keeps r²SCAN's own gap, which is about 2.6 eV on its k-mesh, though a mesh can miss the band edges. The cell is clamped, as above its acoustic resonances, so the part that a piezoelectric strain adds is left out.", "The structure was relaxed with older ones. The vibrations and the Born charges have the older ones too."]}, "run_times": {"this_property": ["r²SCAN DFPT Γ-point phonons, permittivity and Born charges with their ground state (38 atoms, 64 k-points, further k-points of its own for the field's response): 4.1 min on 16 vCPUs (Intel Xeon).", "r²SCAN DFPT Raman tensors and χ⁽²⁾ with their ground state (38 atoms, 25 k-points, further k-points of its own for the field's response): 20 min on 16 vCPUs (Intel Xeon).", "Together these used 6.4 vCPU-hours."]}}